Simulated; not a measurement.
{"formula": "YTeI", "space_group": "Pmmn", "property": "spin–orbit splittings at the band edges", "method": {"name": "r²SCAN with spin–orbit coupling", "program": "dft", "known_error": "In our tests on 11 semiconductors with no atom heavier than tellurium, r²SCAN's split-off energies were typically 5% under the measured ones (in Carrier and Wei, arXiv:cond-mat/0403409), while its gaps are usually too narrow, and its spin splittings have had only one test against measurement (Sakano et al., arXiv:1205.3005)."}, "notes": ["The bands, and so the gap, were made self-consistent with spin–orbit coupling, with no atom moved.", "The crystal has an inversion, which with time reversal keeps every level twofold, so no band's spins are split.", "Coordinates of k are in the reciprocal axes of the conventional cell.", "The remaining notes are on the crystal's structure and ground state.", "The gap in r²SCAN+rVV10 is typically 20 to 30% too narrow, by our tests.", "With spin–orbit coupling a gap in r²SCAN+rVV10 is usually too narrow, so it needn't be nearer the real one than the gap without."], "caution": "The crystal's structure or ground state is in some doubt; see the notes after the results.", "values": {"r²SCAN_gap_without_the_coupling_eV": 1.69, "r²SCAN_gap_with_the_coupling_eV": 1.46, "valence_top_at": "Γ", "conduction_bottom_at": "near k = (0.49, 0.01, 0)", "valence_spin_splitting_meV": 0, "valence_spin_splitting_coefficient_α_eV_Å": 0, "conduction_spin_splitting_meV": 0, "conduction_spin_splitting_coefficient_α_eV_Å": 0}, "structure": {"origin_choice": 2, "cell": {"a": 4.325, "b": 6.1, "c": 8.654}, "sites": [["Y", "2a", 0.25, 0.25, 0.1348], ["Te", "2b", 0.25, 0.75, 0.118], ["I", "2b", 0.25, 0.75, 0.6193]], "relaxed_in": "r²SCAN+rVV10", "starting_structure": "a calculated one, made by putting other elements into a structure from the Materials Project or the Crystallography Open Database and relaxing it with the learned potential PET-OMat"}, "ground_state": {"method": "r²SCAN+rVV10", "program": "dft", "energy_above_hull_meV_per_atom": 4, "magnetic_order": "none"}, "notes_on_the_results": {"notes": ["Without the coupling, the valence edge at Γ has three levels within 256 meV. With it, the second pair of levels there lies 152 meV lower than the first, and the third 1.03 eV lower. The closest fit to one threefold level has a split-off energy of 933 meV. That doesn't count as a value, since without the coupling another level lies 924 meV lower, and the coupling here may be strong enough to mingle the two.", "Without the coupling, the conduction edge isn't a threefold level that lies clear of the other bands, so it gets no split-off energy.", "The remaining notes are on the crystal's structure and ground state.", "The crystal's relaxation moved far from the starting structure."]}, "run_times": {"this_property": ["r²SCAN single point, 2 runs (6 atoms): 6 s (54 k-points) and 11 s (180 k-points) on 4 vCPUs (Intel Xeon).", "r²SCAN single point with band energies, 2 runs (6 atoms, 54 k-points): 12 s (bands at 8 k-points) and 22 s (bands at 84 k-points) on 4 vCPUs (Intel Xeon).", "r²SCAN+SOC single point with band energies (6 atoms, 54 k-points, with a search for the band edges over many further k-points): 8 s on 16 vCPUs (AMD EPYC).", "Together these used 5.5 vCPU-minutes."]}}